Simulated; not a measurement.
{"formula": "NpBe13", "space_group": "Fm-3c", "property": "plasma frequency and Fermi velocity", "method": {"name": "r²SCAN", "program": "The DFT code and BoltzTraP2 26.3.1", "known_error": "In our tests on 28 metals, its plasma frequencies missed the measured ones by 13% in the median and were mostly too high, most of all in the magnets Fe and FeSn, at 1.7 and 2.6 times the measured."}, "notes": ["BoltzTraP2 interpolated the bands from 980 irreducible k-points. The sums over the Fermi surface are at 300 K, without spin–orbit coupling, averaged over magnetic domains. The plasma frequency is Drude's, unscreened. All electrons are taken to have one mean free path λ, which isn't calculated. Correlations that make electrons heavier are left out.", "In reality an actinide's 5f bands are much changed by spin–orbit coupling and by correlation, which are left out, so these figures are only a rough guide wherever those bands reach the Fermi level.", "These are the figures of the magnetic order that is given, and can change much with that order.", "The remaining notes are on the crystal's structure and ground state.", "A partly filled 5f shell has several states in r²SCAN, and a calculation can end in one that is up to 0.1 eV per atom above the lowest, with another gap and another ranking of the magnetic orders. In our tests, r²SCAN's volumes for metals with moments on uranium, plutonium or americium ran from 6% too small to 15% too large.", "The ground state's moments on neptunium are the spins alone, without the orbital moments that spin–orbit coupling brings. The real moments on neptunium, and their order, may be quite different, and in many such metals they vanish.", "DFT can miss strong correlation in the 5f bands of neptunium, so the real states at the Fermi level may be quite different.", "r²SCAN can give a metal moments that are too large, or that the real one lacks, and can choose the wrong order."], "caution": "The crystal's structure or ground state is in some doubt; see the notes after the results.", "structure": {"cell": {"a": 10.242}, "sites": [["Np", "8a", 0.25, 0.25, 0.25], ["Be", "8b", 0, 0, 0], ["Be", "96i", 0, 0.1141, 0.1761]], "relaxed_in": "r²SCAN", "starting_structure": "a calculated one from the Materials Project"}, "values": {"plasma_frequency_eV": 3.07, "rms_fermi_velocity_1e5_m_per_s": 4.5, "resistivity_times_mean_free_path_1e-16_ohm_m2": 25.4}, "ground_state": {"method": "r²SCAN", "program": "dft", "energy_above_hull_meV_per_atom": 0, "magnetic_order": "antiferromagnetic"}, "notes_on_the_results": {"notes": ["On their own k-mesh, these sums have 0.17 states per eV and atom at the Fermi level.", "The remaining notes are on the crystal's structure and ground state.", "A distortion to a lower symmetry strains the crystal by up to 0.3% and shifts atoms by up to 0.01 Å, which is averaged out in the structure that is given."]}, "run_times": {"this_property": ["r²SCAN single point with band energies, 8 runs (28 atoms, 7×7×7 k-mesh, spin-polarised): from 63 s (bands at 56 k-points) to 2.3 min (bands at 490 k-points) on 16 vCPUs (AMD EPYC), summing to 13 min.", "BoltzTraP2, band interpolation and Boltzmann transport, 4 runs (28 atoms): from 5 s (12 bands, 56 irreducible k-points) to 12 s (14 bands, 980 irreducible k-points) on 4 vCPUs (AMD EPYC), summing to 31 s.", "Together these used 3.5 vCPU-hours."]}}